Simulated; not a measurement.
{"material": "amorphous Zn₁O₀.₇₃N₀.₁₈ on 4H-SiC", "family": "amorphous insulators on GaN and silicon carbide", "design": {"channel": "4H-SiC", "host": "Zn", "guest": null, "share": 0.3, "nitrogen": 0.2}, "what": "one periodic stack of amorphous Zn₁O₀.₇₃N₀.₁₈ and 4H-SiC(0001), with two interfaces", "formula": "Zn73C120H24N16O61Si120", "method": "Quenched from the melt with the learned potential PET-MAD, and partly relaxed in r²SCAN with the channel's inner planes held. The barriers use this stack's line-up, HSE06 edges for the channel, and dielectric-dependent PBE0 edges for the vibrating glass. The channel is two mirrored halves, whose backs are capped with hydrogen and face each other across a gap.", "check_against_measurements": {"summary": "Barriers for holes were compared with 18 photoemission values from three groups, mostly of simple oxides on GaN. A change of insulator within one group's values was 0.63 eV off, against 1.03 eV for predicting no change, but among the metal oxides alone it was hardly better than predicting no change. Barriers for electrons failed the same check (1.6 eV off, no better than no change), and oxynitrides, the interface's own dipole and the other properties are unchecked.", "properties": {"barrier for holes": {"bar": "missed, with an error in a change of 0.63 eV, where 0.5 was allowed and predicting no change gives 1.03", "least_change_taken_as_resolved": "0.65 eV"}}, "failed": {"barrier for electrons": "an error in a change of 1.63 eV, against a bar of 0.50 and 1.60 for predicting no change"}}, "known_limit": "Against 12 measured cases on GaN and SiC, ten of this method's conduction edges were within about 0.8 eV, as often high as low. MgO's was about 3 eV too low, and that of an oxide of Al and Ti 1.5 eV too high. So a change in the barrier for electrons between insulators was no better than predicting none.", "caveats": ["By our own rule, a cell is partly crystallised if its cations' strongest Bragg peak is over half a perfect crystal's. Glassy ones have 0.15 to 0.4 of it, and some lie between.", "The hybrid's gaps of these glasses can miss those of real films by about 2 eV either way. Silica's is 9.9 eV against a measured 8.9 (Afanas'ev and Stesmans, 2000), and MgO's barriers on GaN are 2.3 eV for holes and 0.1 for electrons, against a measured 1.2 and 2.8 (Supardan and colleagues, 2019)."], "quench_ps": 15.0, "partly_crystallised": false, "strongest_bragg_peak_of_the_cations": 0.231, "barriers_ev": {"electrons": -2.515, "holes": 1.538}, "r2scan_gap_at_one_k_point_ev": 0.584, "largest_force_left_ev_angstrom": 0.663, "structure_from_learned_potential": {"lattice_angstrom": [[9.228, 5.328, 0.0], [-9.228, 5.328, 0.0], [0.0, 0.0, 48.96]], "sites_fractional": [["Si", 0.004, 0.5032, 0.559], ["Si", 0.1654, 0.8316, 0.56], ["Si", 0.9975, 0.0007, 0.5601], ["Si", 0.1671, 0.335, 0.5598], ["Si", 0.3385, 0.6719, 0.5591], ["Si", 0.3324, 0.1647, 0.5611], ["Si", 0.4986, 0.5009, 0.5605], ["Si", 0.6671, 0.838, 0.5608], ["Si", 0.4995, 0.0021, 0.5599], ["Si", 0.6673, 0.3372, 0.5595], ["Si", 0.8314, 0.6688, 0.5605], ["Si", 0.8358, 0.1738, 0.5604], ["C", 0.1693, 0.6688, 0.5466], ["C", 0.3315, 0.9991, 0.5471], ["C", 0.1661, 0.1673, 0.5476], ["C", 0.3338, 0.5012, 0.547], ["C", 0.503, 0.8375, 0.5466], ["C", 0.4987, 0.3344, 0.5475], ["C", 0.6653, 0.6689, 0.5479], ["C", 0.8329, 0.003, 0.5474], ["C", 0.6669, 0.17, 0.5469], ["C", 0.8356, 0.5037, 0.5472], ["C", 0.9987, 0.8341, 0.5473], ["C", 0.0028, 0.337, 0.5465], ["Si", 0.1672, 0.6672, 0.5082], ["Si", 0.3329, 0.9999, 0.5087], ["Si", 0.1666, 0.1667, 0.5088], ["Si", 0.3334, 0.4998, 0.5085], ["Si", 0.5009, 0.8343, 0.5084], ["Si", 0.4994, 0.3333, 0.5088], ["Si", 0.6663, 0.6671, 0.5088], ["Si", 0.8329, 0.0004, 0.5087], ["Si", 0.6666, 0.1672, 0.5086], ["Si", 0.8337, 0.5007, 0.5085], ["Si", 0.9996, 0.8335, 0.5087], ["Si", 0.0005, 0.3338, 0.5083], ["C", 0.1667, 0.5, 0.4956], ["C", 0.3333, 0.8333, 0.4956], ["C", 0.1667, 1.0, 0.4956], ["C", 0.3333, 0.3333, 0.4956], ["C", 0.5, 0.6667, 0.4956], ["C", 0.5, 0.1667, 0.4956], ["C", 0.6667, 0.5, 0.4956], ["C", 0.8333, 0.8333, 0.4956], ["C", 0.6667, 1.0, 0.4956], ["C", 0.8333, 0.3333, 0.4956], ["C", 0.0, 0.6667, 0.4956], ["C", 0.0, 0.1667, 0.4956], ["Si", 0.1667, 0.5, 0.4569], ["Si", 0.3333, 0.8333, 0.4569], ["Si", 0.1667, 1.0, 0.4569], ["Si", 0.3333, 0.3333, 0.4569], ["Si", 0.5, 0.6667, 0.4569], ["Si", 0.5, 0.1667, 0.4569], ["Si", 0.6667, 0.5, 0.4569], ["Si", 0.8333, 0.8333, 0.4569], ["Si", 0.6667, 1.0, 0.4569], ["Si", 0.8333, 0.3333, 0.4569], ["Si", 0.0, 0.6667, 0.4569], ["Si", 0.0, 0.1667, 0.4569], ["C", 0.1667, 0.6667, 0.444], ["C", 0.3333, 0.0, 0.444], ["C", 0.1667, 0.1667, 0.444], ["C", 0.3333, 0.5, 0.444], ["C", 0.5, 0.8333, 0.444], ["C", 0.5, 0.3333, 0.444], ["C", 0.6667, 0.6667, 0.444], ["C", 0.8333, 0.0, 0.444], ["C", 0.6667, 0.1667, 0.444], ["C", 0.8333, 0.5, 0.444], ["C", 0.0, 0.8333, 0.444], ["C", 0.0, 0.3333, 0.444], ["Si", 0.1667, 0.6667, 0.4054], ["Si", 0.3333, 0.0, 0.4054], ["Si", 0.1667, 0.1667, 0.4054], ["Si", 0.3333, 0.5, 0.4054], ["Si", 0.5, 0.8333, 0.4054], ["Si", 0.5, 0.3333, 0.4054], ["Si", 0.6667, 0.6667, 0.4054], ["Si", 0.8333, 0.0, 0.4054], ["Si", 0.6667, 0.1667, 0.4054], ["Si", 0.8333, 0.5, 0.4054], ["Si", 0.0, 0.8333, 0.4054], ["Si", 0.0, 0.3333, 0.4054], ["C", 1.0, 0.5, 0.3927], ["C", 0.1667, 0.8333, 0.3927], ["C", 0.0, 0.0, 0.3927], ["C", 0.1667, 0.3333, 0.3927], ["C", 0.3333, 0.6667, 0.3927], ["C", 0.3333, 0.1667, 0.3927], ["C", 0.5, 0.5, 0.3927], ["C", 0.6667, 0.8333, 0.3927], ["C", 0.5, 1.0, 0.3927], ["C", 0.6667, 0.3333, 0.3927], ["C", 0.8333, 0.6667, 0.3927], ["C", 0.8333, 0.1667, 0.3927], ["Si", 1.0, 0.5, 0.354], ["Si", 0.1667, 0.8333, 0.354], ["Si", 0.0, 0.0, 0.354], ["Si", 0.1667, 0.3333, 0.354], ["Si", 0.3333, 0.6667, 0.354], ["Si", 0.3333, 0.1667, 0.354], ["Si", 0.5, 0.5, 0.354], ["Si", 0.6667, 0.8333, 0.354], ["Si", 0.5, 1.0, 0.354], ["Si", 0.6667, 0.3333, 0.354], ["Si", 0.8333, 0.6667, 0.354], ["Si", 0.8333, 0.1667, 0.354], ["C", 0.1667, 0.6667, 0.3411], ["C", 0.3333, 0.0, 0.3411], ["C", 0.1667, 0.1667, 0.3411], ["C", 0.3333, 0.5, 0.3411], ["C", 0.5, 0.8333, 0.3411], ["C", 0.5, 0.3333, 0.3411], ["C", 0.6667, 0.6667, 0.3411], ["C", 0.8333, 0.0, 0.3411], ["C", 0.6667, 0.1667, 0.3411], ["C", 0.8333, 0.5, 0.3411], ["C", 0.0, 0.8333, 0.3411], ["C", 0.0, 0.3333, 0.3411], ["H", 0.1667, 0.6667, 0.3193], ["H", 0.3333, 0.0, 0.3193], ["H", 0.1667, 0.1667, 0.3193], ["H", 0.3333, 0.5, 0.3193], ["H", 0.5, 0.8333, 0.3193], ["H", 0.5, 0.3333, 0.3193], ["H", 0.6667, 0.6667, 0.3193], ["H", 0.8333, 0.0, 0.3193], ["H", 0.6667, 0.1667, 0.3193], ["H", 0.8333, 0.5, 0.3193], ["H", 0.0, 0.8333, 0.3193], ["H", 0.0, 0.3333, 0.3193], ["Si", 0.9995, 0.5027, 0.0005], ["Si", 0.1601, 0.8342, 0.001], ["Si", 0.9938, 0.004, 0.9982], ["Si", 0.1658, 0.3382, 0.0004], ["Si", 0.3301, 0.67, 0.0002], ["Si", 0.3295, 0.1686, 0.0017], ["Si", 0.4988, 0.5036, 0.9999], ["Si", 0.6637, 0.836, 0.9988], ["Si", 0.4943, 0.0033, 0.9979], ["Si", 0.6602, 0.3326, 0.9992], ["Si", 0.8309, 0.67, 0.0001], ["Si", 0.8272, 0.1699, 0.9998], ["C", 0.1637, 0.6691, 0.0134], ["C", 0.3291, 0.0002, 0.013], ["C", 0.1618, 0.1687, 0.0128], ["C", 0.3313, 0.5038, 0.0131], ["C", 0.4976, 0.8376, 0.0118], ["C", 0.4977, 0.3351, 0.0133], ["C", 0.6657, 0.6707, 0.013], ["C", 0.8293, 0.0031, 0.0122], ["C", 0.6604, 0.1673, 0.0123], ["C", 0.8298, 0.5004, 0.0121], ["C", 0.996, 0.8377, 0.0127], ["C", 0.9975, 0.3352, 0.0129], ["Si", 0.1663, 0.6669, 0.0516], ["Si", 0.333, 0.9998, 0.0514], ["Si", 0.1653, 0.1667, 0.0513], ["Si", 0.3331, 0.5007, 0.0514], ["Si", 0.5, 0.8345, 0.0508], ["Si", 0.5001, 0.3338, 0.0515], ["Si", 0.6667, 0.6676, 0.0512], ["Si", 0.8327, 0.0003, 0.0509], ["Si", 0.6651, 0.1663, 0.051], ["Si", 0.8324, 0.4998, 0.0511], ["Si", 0.9992, 0.8345, 0.0513], ["Si", 0.9997, 0.3335, 0.0514], ["C", 0.1667, 0.5, 0.0642], ["C", 0.3333, 0.8333, 0.0642], ["C", 0.1667, 1.0, 0.0642], ["C", 0.3333, 0.3333, 0.0642], ["C", 0.5, 0.6667, 0.0642], ["C", 0.5, 0.1667, 0.0642], ["C", 0.6667, 0.5, 0.0642], ["C", 0.8333, 0.8333, 0.0642], ["C", 0.6667, 1.0, 0.0642], ["C", 0.8333, 0.3333, 0.0642], ["C", 0.0, 0.6667, 0.0642], ["C", 0.0, 0.1667, 0.0642], ["Si", 0.1667, 0.5, 0.1029], ["Si", 0.3333, 0.8333, 0.1029], ["Si", 0.1667, 1.0, 0.1029], ["Si", 0.3333, 0.3333, 0.1029], ["Si", 0.5, 0.6667, 0.1029], ["Si", 0.5, 0.1667, 0.1029], ["Si", 0.6667, 0.5, 0.1029], ["Si", 0.8333, 0.8333, 0.1029], ["Si", 0.6667, 1.0, 0.1029], ["Si", 0.8333, 0.3333, 0.1029], ["Si", 0.0, 0.6667, 0.1029], ["Si", 0.0, 0.1667, 0.1029], ["C", 0.1667, 0.6667, 0.1157], ["C", 0.3333, 0.0, 0.1157], ["C", 0.1667, 0.1667, 0.1157], ["C", 0.3333, 0.5, 0.1157], ["C", 0.5, 0.8333, 0.1157], ["C", 0.5, 0.3333, 0.1157], ["C", 0.6667, 0.6667, 0.1157], ["C", 0.8333, 0.0, 0.1157], ["C", 0.6667, 0.1667, 0.1157], ["C", 0.8333, 0.5, 0.1157], ["C", 0.0, 0.8333, 0.1157], ["C", 0.0, 0.3333, 0.1157], ["Si", 0.1667, 0.6667, 0.1543], ["Si", 0.3333, 0.0, 0.1543], ["Si", 0.1667, 0.1667, 0.1543], ["Si", 0.3333, 0.5, 0.1543], ["Si", 0.5, 0.8333, 0.1543], ["Si", 0.5, 0.3333, 0.1543], ["Si", 0.6667, 0.6667, 0.1543], ["Si", 0.8333, 0.0, 0.1543], ["Si", 0.6667, 0.1667, 0.1543], ["Si", 0.8333, 0.5, 0.1543], ["Si", 0.0, 0.8333, 0.1543], ["Si", 0.0, 0.3333, 0.1543], ["C", 1.0, 0.5, 0.167], ["C", 0.1667, 0.8333, 0.167], ["C", 0.0, 0.0, 0.167], ["C", 0.1667, 0.3333, 0.167], ["C", 0.3333, 0.6667, 0.167], ["C", 0.3333, 0.1667, 0.167], ["C", 0.5, 0.5, 0.167], ["C", 0.6667, 0.8333, 0.167], ["C", 0.5, 1.0, 0.167], ["C", 0.6667, 0.3333, 0.167], ["C", 0.8333, 0.6667, 0.167], ["C", 0.8333, 0.1667, 0.167], ["Si", 1.0, 0.5, 0.2057], ["Si", 0.1667, 0.8333, 0.2057], ["Si", 0.0, 0.0, 0.2057], ["Si", 0.1667, 0.3333, 0.2057], ["Si", 0.3333, 0.6667, 0.2057], ["Si", 0.3333, 0.1667, 0.2057], ["Si", 0.5, 0.5, 0.2057], ["Si", 0.6667, 0.8333, 0.2057], ["Si", 0.5, 1.0, 0.2057], ["Si", 0.6667, 0.3333, 0.2057], ["Si", 0.8333, 0.6667, 0.2057], ["Si", 0.8333, 0.1667, 0.2057], ["C", 0.1667, 0.6667, 0.2186], ["C", 0.3333, 0.0, 0.2186], ["C", 0.1667, 0.1667, 0.2186], ["C", 0.3333, 0.5, 0.2186], ["C", 0.5, 0.8333, 0.2186], ["C", 0.5, 0.3333, 0.2186], ["C", 0.6667, 0.6667, 0.2186], ["C", 0.8333, 0.0, 0.2186], ["C", 0.6667, 0.1667, 0.2186], ["C", 0.8333, 0.5, 0.2186], ["C", 0.0, 0.8333, 0.2186], ["C", 0.0, 0.3333, 0.2186], ["H", 0.1667, 0.6667, 0.2404], ["H", 0.3333, 0.0, 0.2404], ["H", 0.1667, 0.1667, 0.2404], ["H", 0.3333, 0.5, 0.2404], ["H", 0.5, 0.8333, 0.2404], ["H", 0.5, 0.3333, 0.2404], ["H", 0.6667, 0.6667, 0.2404], ["H", 0.8333, 0.0, 0.2404], ["H", 0.6667, 0.1667, 0.2404], ["H", 0.8333, 0.5, 0.2404], ["H", 0.0, 0.8333, 0.2404], ["H", 0.0, 0.3333, 0.2404], ["O", 0.15, 0.8289, 0.9672], ["Zn", 0.5581, 0.4872, 0.8361], ["Zn", 0.8222, 0.8285, 0.9438], ["Zn", 0.0895, 0.8001, 0.6677], ["O", 0.1691, 0.339, 0.5941], ["O", 0.2594, 0.825, 0.6845], ["O", 0.1832, 0.7164, 0.9176], ["O", 0.2092, 0.2326, 0.6472], ["Zn", 0.8067, 0.156, 0.6652], ["Zn", 0.2628, 0.171, 0.8948], ["Zn", 0.3203, 0.8438, 0.9468], ["Zn", 0.9276, 0.5065, 0.6758], ["O", 0.1528, 0.8196, 0.5935], ["Zn", 0.5467, 0.7976, 0.7265], ["O", 0.3236, 0.1674, 0.9685], ["Zn", 0.9055, 0.9719, 0.7218], ["O", 0.4396, 0.9676, 0.7965], ["Zn", 0.773, 0.6188, 0.719], ["O", 0.4144, 0.2021, 0.7475], ["O", 0.2783, 0.3356, 0.6997], ["O", 0.7637, 0.8526, 0.8565], ["Zn", 0.5172, 0.6134, 0.7835], ["Zn", 0.3838, 0.0014, 0.7569], ["Zn", 0.3361, 0.3457, 0.9483], ["Zn", 0.5017, 0.6673, 0.9466], ["Zn", 0.8966, 0.9617, 0.8848], ["O", 0.0339, 0.8823, 0.641], ["N", 0.05, 0.4784, 0.7484], ["O", 0.5947, 0.4918, 0.6988], ["Zn", 0.5594, 0.7513, 0.8586], ["Zn", 0.6593, 0.5054, 0.9455], ["Zn", 0.547, 0.3716, 0.7702], ["O", 0.3255, 0.6758, 0.9666], ["Zn", 0.1664, 0.9934, 0.6113], ["Zn", 0.2633, 0.29, 0.7987], ["Zn", 0.4439, 0.1316, 0.8181], ["Zn", 0.5705, 0.3128, 0.7182], ["O", 0.9135, 0.1614, 0.7212], ["Zn", 0.9874, 0.6677, 0.6131], ["Zn", 0.7243, 0.1291, 0.7293], ["Zn", 0.6323, 0.0547, 0.861], ["O", 0.8252, 0.6685, 0.5942], ["O", 0.1703, 0.6656, 0.8188], ["Zn", 0.3578, 0.8333, 0.8285], ["O", 0.0002, 0.3326, 0.9242], ["N", 0.6261, 0.2044, 0.8375], ["Zn", 0.8255, 0.8617, 0.7894], ["Zn", 0.2805, 0.4432, 0.8451], ["O", 0.6629, 0.8346, 0.9654], ["Zn", 0.8285, 0.3406, 0.6137], ["Zn", 0.0065, 0.6823, 0.8033], ["Zn", 0.6366, 0.2871, 0.6647], ["N", 0.3308, 0.1577, 0.5959], ["Zn", 0.1842, 0.5222, 0.6108], ["Zn", 0.192, 0.3829, 0.6659], ["O", 0.5009, 0.0044, 0.593], ["Zn", 0.4654, 0.1821, 0.9398], ["O", 0.3557, 0.5954, 0.9161], ["N", 0.4559, 0.5441, 0.8606], ["O", 0.4661, 0.1713, 0.6898], ["O", 0.8657, 0.509, 0.6389], ["Zn", 0.8526, 0.3932, 0.7643], ["O", 0.8861, 0.47, 0.8039], ["N", 0.5293, 0.9705, 0.7334], ["Zn", 0.12, 0.6714, 0.7515], ["O", 0.6697, 0.3483, 0.593], ["O", 0.8253, 0.182, 0.9667], ["Zn", 0.6738, 0.0245, 0.611], ["O", 0.9664, 0.4522, 0.8597], ["O", 0.168, 0.3433, 0.9665], ["O", 0.6636, 0.6894, 0.6402], ["O", 0.2559, 0.1027, 0.8093], ["N", 0.4995, 0.5045, 0.966], ["O", 0.7922, 0.2973, 0.6903], ["Zn", 0.337, 0.3223, 0.6141], ["O", 0.6538, 0.6547, 0.9181], ["Zn", 0.7759, 0.4032, 0.8435], ["O", 0.7345, 0.7881, 0.7152], ["Zn", 0.6697, 0.5187, 0.6208], ["O", 0.0078, 0.5078, 0.9669], ["Zn", 0.4661, 0.501, 0.8989], ["O", 0.633, 0.8146, 0.7881], ["Zn", 0.8313, 0.867, 0.6248], ["O", 0.9589, 0.9875, 0.7619], ["O", 0.4264, 0.6019, 0.7482], ["Zn", 0.992, 0.1677, 0.6144], ["Zn", 0.1026, 0.8556, 0.7183], ["N", 0.8443, 0.1879, 0.5947], ["O", 0.4642, 0.69, 0.6925], ["O", 0.6577, 0.1584, 0.6391], ["N", 0.8849, 0.0528, 0.6478], ["N", 0.9866, 0.0067, 0.9626], ["O", 0.1015, 0.0947, 0.8693], ["Zn", 0.789, 0.6251, 0.896], ["O", 0.0139, 0.51, 0.593], ["Zn", 0.4335, 0.5139, 0.7127], ["Zn", 0.1161, 0.9646, 0.7795], ["O", 0.2771, 0.017, 0.9194], ["Zn", 0.9935, 0.656, 0.9436], ["Zn", 0.236, 0.1944, 0.7295], ["Zn", 0.294, 0.6689, 0.674], ["Zn", 0.6022, 0.9681, 0.7753], ["Zn", 0.1514, 0.0044, 0.9487], ["O", 0.83, 0.5045, 0.9216], ["Zn", 0.9973, 0.3689, 0.7136], ["Zn", 0.0511, 0.4476, 0.815], ["O", 0.1502, 0.8455, 0.8607], ["Zn", 0.9859, 0.177, 0.9483], ["N", 0.7845, 0.1753, 0.7724], ["N", 0.417, 0.3142, 0.9149], ["O", 0.0961, 0.0228, 0.7045], ["Zn", 0.8363, 0.349, 0.9456], ["O", 0.4793, 0.0091, 0.9643], ["Zn", 0.4956, 0.6671, 0.6168], ["Zn", 0.2243, 0.4746, 0.7533], ["N", 0.4814, 0.4351, 0.7997], ["N", 0.126, 0.323, 0.8229], ["Zn", 0.9675, 0.1784, 0.7642], ["O", 0.8378, 0.673, 0.9665], ["Zn", 0.1193, 0.9791, 0.8385], ["Zn", 0.0794, 0.6509, 0.8567], ["Zn", 0.836, 0.7448, 0.8396], ["O", 0.0987, 0.4815, 0.6817], ["N", 0.967, 0.8353, 0.8103], ["O", 0.9383, 0.8352, 0.9078], ["O", 0.6548, 0.3262, 0.9651], ["O", 0.7478, 0.5586, 0.8566], ["Zn", 0.0021, 0.1893, 0.8493], ["Zn", 0.0449, 0.0539, 0.6665], ["O", 0.9535, 0.6774, 0.6985], ["O", 0.4949, 0.5017, 0.5946], ["Zn", 0.7244, 0.2004, 0.8063], ["O", 0.9936, 0.9989, 0.5938], ["Zn", 0.642, 0.6975, 0.678], ["O", 0.3488, 0.6764, 0.5921], ["Zn", 0.9328, 0.3284, 0.8896], ["Zn", 0.1759, 0.5136, 0.9396], ["Zn", 0.4245, 0.9823, 0.7011], ["O", 0.5238, 0.345, 0.6415], ["Zn", 0.5057, 0.1737, 0.6128], ["O", 0.7171, 0.4452, 0.7463], ["Zn", 0.3803, 0.2792, 0.6716], ["Zn", 0.1292, 0.8538, 0.8994], ["N", 0.4616, 0.8615, 0.8631], ["O", 0.1817, 0.278, 0.7614], ["Zn", 0.3503, 0.7421, 0.8938], ["N", 0.176, 0.8625, 0.7542], ["O", 0.6645, 0.8429, 0.5949], ["O", 0.3081, 0.5616, 0.642], ["O", 0.8404, 0.1298, 0.8739]]}, "structure_after_r2scan": {"lattice_angstrom": [[9.228, 5.328, 0.0], [-9.228, 5.328, 0.0], [0.0, 0.0, 48.96]], "sites_fractional": [["Si", 0.0069, 0.5031, 0.5581], ["Si", 0.168, 0.8303, 0.5591], ["Si", 0.999, 0.9977, 0.5598], ["Si", 0.1665, 0.3325, 0.5596], ["Si", 0.3398, 0.6709, 0.5591], ["Si", 0.3322, 0.1634, 0.5601], ["Si", 0.4999, 0.4984, 0.5603], ["Si", 0.668, 0.8358, 0.5611], ["Si", 0.5003, 0.0021, 0.5599], ["Si", 0.6714, 0.337, 0.5587], ["Si", 0.8344, 0.6672, 0.5604], ["Si", 0.8341, 0.1706, 0.5612], ["C", 0.1717, 0.6677, 0.546], ["C", 0.3331, 0.9986, 0.5467], ["C", 0.166, 0.1658, 0.5473], ["C", 0.3345, 0.4994, 0.5473], ["C", 0.5043, 0.8371, 0.547], ["C", 0.5009, 0.3332, 0.5473], ["C", 0.6669, 0.6673, 0.5483], ["C", 0.8338, 0.0017, 0.548], ["C", 0.6681, 0.1686, 0.5469], ["C", 0.8381, 0.5033, 0.5468], ["C", 0.0003, 0.8325, 0.5471], ["C", 0.0014, 0.3336, 0.5469], ["Si", 0.1678, 0.667, 0.5079], ["Si", 0.3333, 0.9997, 0.5084], ["Si", 0.1664, 0.1664, 0.5085], ["Si", 0.3334, 0.4995, 0.5085], ["Si", 0.5011, 0.8343, 0.5085], ["Si", 0.4998, 0.3331, 0.5085], ["Si", 0.6666, 0.6669, 0.5089], ["Si", 0.833, 0.0003, 0.5089], ["Si", 0.6669, 0.1667, 0.5085], ["Si", 0.8343, 0.5008, 0.5082], ["Si", 0.9997, 0.833, 0.5085], ["Si", 1.0, 0.3328, 0.5083], ["C", 0.1667, 0.5, 0.4956], ["C", 0.3333, 0.8333, 0.4956], ["C", 0.1667, 1.0, 0.4956], ["C", 0.3333, 0.3333, 0.4956], ["C", 0.5, 0.6667, 0.4956], ["C", 0.5, 0.1667, 0.4956], ["C", 0.6667, 0.5, 0.4956], ["C", 0.8333, 0.8333, 0.4956], ["C", 0.6667, 1.0, 0.4956], ["C", 0.8333, 0.3333, 0.4956], ["C", 0.0, 0.6667, 0.4956], ["C", 0.0, 0.1667, 0.4956], ["Si", 0.1667, 0.5, 0.4569], ["Si", 0.3333, 0.8333, 0.4569], ["Si", 0.1667, 1.0, 0.4569], ["Si", 0.3333, 0.3333, 0.4569], ["Si", 0.5, 0.6667, 0.4569], ["Si", 0.5, 0.1667, 0.4569], ["Si", 0.6667, 0.5, 0.4569], ["Si", 0.8333, 0.8333, 0.4569], ["Si", 0.6667, 1.0, 0.4569], ["Si", 0.8333, 0.3333, 0.4569], ["Si", 0.0, 0.6667, 0.4569], ["Si", 0.0, 0.1667, 0.4569], ["C", 0.1667, 0.6667, 0.444], ["C", 0.3333, 0.0, 0.444], ["C", 0.1667, 0.1667, 0.444], ["C", 0.3333, 0.5, 0.444], ["C", 0.5, 0.8333, 0.444], ["C", 0.5, 0.3333, 0.444], ["C", 0.6667, 0.6667, 0.444], ["C", 0.8333, 0.0, 0.444], ["C", 0.6667, 0.1667, 0.444], ["C", 0.8333, 0.5, 0.444], ["C", 0.0, 0.8333, 0.444], ["C", 0.0, 0.3333, 0.444], ["Si", 0.1667, 0.6667, 0.4054], ["Si", 0.3333, 0.0, 0.4054], ["Si", 0.1667, 0.1667, 0.4054], ["Si", 0.3333, 0.5, 0.4054], ["Si", 0.5, 0.8333, 0.4054], ["Si", 0.5, 0.3333, 0.4054], ["Si", 0.6667, 0.6667, 0.4054], ["Si", 0.8333, 0.0, 0.4054], ["Si", 0.6667, 0.1667, 0.4054], ["Si", 0.8333, 0.5, 0.4054], ["Si", 0.0, 0.8333, 0.4054], ["Si", 0.0, 0.3333, 0.4054], ["C", 1.0, 0.5, 0.3927], ["C", 0.1667, 0.8333, 0.3927], ["C", 0.0, 0.0, 0.3927], ["C", 0.1667, 0.3333, 0.3927], ["C", 0.3333, 0.6667, 0.3927], ["C", 0.3333, 0.1667, 0.3927], ["C", 0.5, 0.5, 0.3927], ["C", 0.6667, 0.8333, 0.3927], ["C", 0.5, 1.0, 0.3927], ["C", 0.6667, 0.3333, 0.3927], ["C", 0.8333, 0.6667, 0.3927], ["C", 0.8333, 0.1667, 0.3927], ["Si", 1.0, 0.5, 0.354], ["Si", 0.1667, 0.8333, 0.354], ["Si", 0.0, 0.0, 0.354], ["Si", 0.1667, 0.3333, 0.354], ["Si", 0.3333, 0.6667, 0.354], ["Si", 0.3333, 0.1667, 0.354], ["Si", 0.5, 0.5, 0.354], ["Si", 0.6667, 0.8333, 0.354], ["Si", 0.5, 1.0, 0.354], ["Si", 0.6667, 0.3333, 0.354], ["Si", 0.8333, 0.6667, 0.354], ["Si", 0.8333, 0.1667, 0.354], ["C", 0.1667, 0.6667, 0.3411], ["C", 0.3333, 0.0, 0.3411], ["C", 0.1667, 0.1667, 0.3411], ["C", 0.3333, 0.5, 0.3411], ["C", 0.5, 0.8333, 0.3411], ["C", 0.5, 0.3333, 0.3411], ["C", 0.6667, 0.6667, 0.3411], ["C", 0.8333, 0.0, 0.3411], ["C", 0.6667, 0.1667, 0.3411], ["C", 0.8333, 0.5, 0.3411], ["C", 0.0, 0.8333, 0.3411], ["C", 0.0, 0.3333, 0.3411], ["H", 0.1667, 0.6667, 0.3193], ["H", 0.3333, 0.0, 0.3193], ["H", 0.1667, 0.1667, 0.3193], ["H", 0.3333, 0.5, 0.3193], ["H", 0.5, 0.8333, 0.3193], ["H", 0.5, 0.3333, 0.3193], ["H", 0.6667, 0.6667, 0.3193], ["H", 0.8333, 0.0, 0.3193], ["H", 0.6667, 0.1667, 0.3193], ["H", 0.8333, 0.5, 0.3193], ["H", 0.0, 0.8333, 0.3193], ["H", 0.0, 0.3333, 0.3193], ["Si", 0.0019, 0.5, 0.0006], ["Si", 0.1624, 0.8311, 0.0008], ["Si", 0.9961, 0.0013, 0.9982], ["Si", 0.1686, 0.3364, 0.0003], ["Si", 0.3321, 0.6677, 0.9999], ["Si", 0.3307, 0.1658, 0.0017], ["Si", 0.5007, 0.5008, 0.9998], ["Si", 0.6653, 0.834, 0.9987], ["Si", 0.4969, 0.0013, 0.9982], ["Si", 0.6633, 0.3309, 0.9997], ["Si", 0.8318, 0.6676, 0.0008], ["Si", 0.8293, 0.1676, 0.9996], ["C", 0.166, 0.6671, 0.0131], ["C", 0.3306, 0.998, 0.0128], ["C", 0.1637, 0.1668, 0.0126], ["C", 0.3335, 0.5023, 0.0128], ["C", 0.4991, 0.8354, 0.0116], ["C", 0.4991, 0.3327, 0.0131], ["C", 0.6665, 0.6687, 0.0129], ["C", 0.8309, 0.001, 0.0119], ["C", 0.6629, 0.1655, 0.0123], ["C", 0.8322, 0.499, 0.0122], ["C", 0.9983, 0.8354, 0.0125], ["C", 0.9994, 0.3328, 0.0127], ["Si", 0.1667, 0.6667, 0.0516], ["Si", 0.3331, 0.9993, 0.0514], ["Si", 0.1655, 0.1664, 0.0513], ["Si", 0.3334, 0.5005, 0.0513], ["Si", 0.5001, 0.834, 0.0508], ["Si", 0.5002, 0.3334, 0.0514], ["Si", 0.6666, 0.6672, 0.0513], ["Si", 0.833, 0.9999, 0.0508], ["Si", 0.6655, 0.1659, 0.0511], ["Si", 0.8328, 0.4994, 0.0512], ["Si", 0.9997, 0.8343, 0.0513], ["Si", 1.0, 0.3331, 0.0513], ["C", 0.1667, 0.5, 0.0642], ["C", 0.3333, 0.8333, 0.0642], ["C", 0.1667, 1.0, 0.0642], ["C", 0.3333, 0.3333, 0.0642], ["C", 0.5, 0.6667, 0.0642], ["C", 0.5, 0.1667, 0.0642], ["C", 0.6667, 0.5, 0.0642], ["C", 0.8333, 0.8333, 0.0642], ["C", 0.6667, 1.0, 0.0642], ["C", 0.8333, 0.3333, 0.0642], ["C", 0.0, 0.6667, 0.0642], ["C", 0.0, 0.1667, 0.0642], ["Si", 0.1667, 0.5, 0.1029], ["Si", 0.3333, 0.8333, 0.1029], ["Si", 0.1667, 1.0, 0.1029], ["Si", 0.3333, 0.3333, 0.1029], ["Si", 0.5, 0.6667, 0.1029], ["Si", 0.5, 0.1667, 0.1029], ["Si", 0.6667, 0.5, 0.1029], ["Si", 0.8333, 0.8333, 0.1029], ["Si", 0.6667, 1.0, 0.1029], ["Si", 0.8333, 0.3333, 0.1029], ["Si", 0.0, 0.6667, 0.1029], ["Si", 0.0, 0.1667, 0.1029], ["C", 0.1667, 0.6667, 0.1157], ["C", 0.3333, 0.0, 0.1157], ["C", 0.1667, 0.1667, 0.1157], ["C", 0.3333, 0.5, 0.1157], ["C", 0.5, 0.8333, 0.1157], ["C", 0.5, 0.3333, 0.1157], ["C", 0.6667, 0.6667, 0.1157], ["C", 0.8333, 0.0, 0.1157], ["C", 0.6667, 0.1667, 0.1157], ["C", 0.8333, 0.5, 0.1157], ["C", 0.0, 0.8333, 0.1157], ["C", 0.0, 0.3333, 0.1157], ["Si", 0.1667, 0.6667, 0.1543], ["Si", 0.3333, 0.0, 0.1543], ["Si", 0.1667, 0.1667, 0.1543], ["Si", 0.3333, 0.5, 0.1543], ["Si", 0.5, 0.8333, 0.1543], ["Si", 0.5, 0.3333, 0.1543], ["Si", 0.6667, 0.6667, 0.1543], ["Si", 0.8333, 0.0, 0.1543], ["Si", 0.6667, 0.1667, 0.1543], ["Si", 0.8333, 0.5, 0.1543], ["Si", 0.0, 0.8333, 0.1543], ["Si", 0.0, 0.3333, 0.1543], ["C", 1.0, 0.5, 0.167], ["C", 0.1667, 0.8333, 0.167], ["C", 0.0, 0.0, 0.167], ["C", 0.1667, 0.3333, 0.167], ["C", 0.3333, 0.6667, 0.167], ["C", 0.3333, 0.1667, 0.167], ["C", 0.5, 0.5, 0.167], ["C", 0.6667, 0.8333, 0.167], ["C", 0.5, 1.0, 0.167], ["C", 0.6667, 0.3333, 0.167], ["C", 0.8333, 0.6667, 0.167], ["C", 0.8333, 0.1667, 0.167], ["Si", 1.0, 0.5, 0.2057], ["Si", 0.1667, 0.8333, 0.2057], ["Si", 0.0, 0.0, 0.2057], ["Si", 0.1667, 0.3333, 0.2057], ["Si", 0.3333, 0.6667, 0.2057], ["Si", 0.3333, 0.1667, 0.2057], ["Si", 0.5, 0.5, 0.2057], ["Si", 0.6667, 0.8333, 0.2057], ["Si", 0.5, 1.0, 0.2057], ["Si", 0.6667, 0.3333, 0.2057], ["Si", 0.8333, 0.6667, 0.2057], ["Si", 0.8333, 0.1667, 0.2057], ["C", 0.1667, 0.6667, 0.2186], ["C", 0.3333, 0.0, 0.2186], ["C", 0.1667, 0.1667, 0.2186], ["C", 0.3333, 0.5, 0.2186], ["C", 0.5, 0.8333, 0.2186], ["C", 0.5, 0.3333, 0.2186], ["C", 0.6667, 0.6667, 0.2186], ["C", 0.8333, 0.0, 0.2186], ["C", 0.6667, 0.1667, 0.2186], ["C", 0.8333, 0.5, 0.2186], ["C", 0.0, 0.8333, 0.2186], ["C", 0.0, 0.3333, 0.2186], ["H", 0.1667, 0.6667, 0.2404], ["H", 0.3333, 0.0, 0.2404], ["H", 0.1667, 0.1667, 0.2404], ["H", 0.3333, 0.5, 0.2404], ["H", 0.5, 0.8333, 0.2404], ["H", 0.5, 0.3333, 0.2404], ["H", 0.6667, 0.6667, 0.2404], ["H", 0.8333, 0.0, 0.2404], ["H", 0.6667, 0.1667, 0.2404], ["H", 0.8333, 0.5, 0.2404], ["H", 0.0, 0.8333, 0.2404], ["H", 0.0, 0.3333, 0.2404], ["O", 0.154, 0.8224, 0.9665], ["Zn", 0.5998, 0.4721, 0.8362], ["Zn", 0.8257, 0.8252, 0.9442], ["Zn", 0.0794, 0.7482, 0.6658], ["O", 0.1641, 0.3328, 0.5942], ["O", 0.2704, 0.8037, 0.683], ["O", 0.2138, 0.7085, 0.9142], ["O", 0.2634, 0.2352, 0.6499], ["Zn", 0.8202, 0.1084, 0.6679], ["Zn", 0.2908, 0.1573, 0.8946], ["Zn", 0.3272, 0.84, 0.9459], ["Zn", 0.9388, 0.461, 0.6791], ["O", 0.1618, 0.8178, 0.5924], ["Zn", 0.5747, 0.777, 0.7255], ["O", 0.3246, 0.1606, 0.9682], ["Zn", 0.9365, 0.938, 0.7204], ["O", 0.485, 0.9468, 0.7935], ["Zn", 0.7883, 0.5871, 0.7168], ["O", 0.4498, 0.1791, 0.7467], ["O", 0.2707, 0.3195, 0.7049], ["O", 0.8093, 0.8325, 0.8535], ["Zn", 0.5612, 0.5954, 0.7838], ["Zn", 0.4239, 0.9765, 0.7532], ["Zn", 0.342, 0.3368, 0.9482], ["Zn", 0.5048, 0.6614, 0.9471], ["Zn", 0.9259, 0.9461, 0.884], ["O", 0.0514, 0.8608, 0.6406], ["N", 0.0943, 0.4531, 0.7475], ["O", 0.595, 0.4562, 0.6976], ["Zn", 0.6054, 0.7357, 0.8582], ["Zn", 0.6653, 0.5005, 0.9461], ["Zn", 0.5811, 0.3476, 0.7691], ["O", 0.3293, 0.6718, 0.9659], ["Zn", 0.1736, 0.9859, 0.6106], ["Zn", 0.3042, 0.2628, 0.799], ["Zn", 0.4891, 0.1086, 0.816], ["Zn", 0.6052, 0.2813, 0.7167], ["O", 0.9432, 0.1283, 0.7183], ["Zn", 0.9994, 0.6687, 0.6131], ["Zn", 0.7616, 0.122, 0.7253], ["Zn", 0.6712, 0.0345, 0.8587], ["O", 0.8328, 0.6637, 0.5944], ["O", 0.2146, 0.648, 0.82], ["Zn", 0.4117, 0.8113, 0.8245], ["O", 0.0095, 0.326, 0.924], ["N", 0.6728, 0.1858, 0.8351], ["Zn", 0.8617, 0.8348, 0.7905], ["Zn", 0.3179, 0.4241, 0.8444], ["O", 0.6643, 0.831, 0.965], ["Zn", 0.8527, 0.353, 0.6127], ["Zn", 0.0487, 0.6601, 0.803], ["Zn", 0.6465, 0.2288, 0.6619], ["N", 0.3283, 0.1572, 0.595], ["Zn", 0.1898, 0.5214, 0.6107], ["Zn", 0.214, 0.3677, 0.6642], ["O", 0.5022, 0.0101, 0.5933], ["Zn", 0.4784, 0.174, 0.9427], ["O", 0.368, 0.5761, 0.915], ["N", 0.4925, 0.5276, 0.8602], ["O", 0.4787, 0.1485, 0.6891], ["O", 0.9156, 0.5077, 0.6411], ["Zn", 0.8952, 0.3766, 0.7613], ["O", 0.9287, 0.4492, 0.8019], ["N", 0.5662, 0.9551, 0.7288], ["Zn", 0.1645, 0.6474, 0.7492], ["O", 0.6825, 0.3494, 0.5924], ["O", 0.8286, 0.1777, 0.9663], ["Zn", 0.6621, 0.0108, 0.6127], ["O", 0.0085, 0.4283, 0.8577], ["O", 0.1742, 0.3408, 0.9662], ["O", 0.6749, 0.6771, 0.6395], ["O", 0.3002, 0.0775, 0.8087], ["N", 0.5039, 0.4995, 0.9655], ["O", 0.7936, 0.262, 0.6917], ["Zn", 0.3261, 0.3165, 0.6124], ["O", 0.6693, 0.6548, 0.9168], ["Zn", 0.8153, 0.3851, 0.8435], ["O", 0.7563, 0.7584, 0.7133], ["Zn", 0.6718, 0.5091, 0.6183], ["O", 0.013, 0.5035, 0.9668], ["Zn", 0.486, 0.4892, 0.8997], ["O", 0.6727, 0.7979, 0.7874], ["Zn", 0.8463, 0.8583, 0.6253], ["O", 0.9872, 0.9535, 0.7604], ["O", 0.4603, 0.5845, 0.7497], ["Zn", 0.9847, 0.1536, 0.6137], ["Zn", 0.1525, 0.8329, 0.7146], ["N", 0.8349, 0.1788, 0.5966], ["O", 0.4767, 0.6617, 0.6928], ["O", 0.6332, 0.0519, 0.6503], ["N", 0.9311, 0.047, 0.6485], ["N", 0.9908, 0.0013, 0.9622], ["O", 0.1378, 0.0749, 0.8676], ["Zn", 0.8029, 0.6153, 0.8963], ["O", 0.0212, 0.5105, 0.592], ["Zn", 0.4465, 0.4895, 0.7143], ["Zn", 0.1477, 0.9303, 0.7774], ["O", 0.2836, 0.0007, 0.9196], ["Zn", 0.9899, 0.6516, 0.9468], ["Zn", 0.2689, 0.1666, 0.7286], ["Zn", 0.3067, 0.6464, 0.6749], ["Zn", 0.6481, 0.9516, 0.7719], ["Zn", 0.1553, 0.9979, 0.9481], ["O", 0.8408, 0.5017, 0.9228], ["Zn", 0.0836, 0.3358, 0.7145], ["Zn", 0.0894, 0.4266, 0.8153], ["O", 0.113, 0.7942, 0.8613], ["Zn", 0.9922, 0.1729, 0.9492], ["N", 0.8234, 0.1569, 0.7691], ["N", 0.4361, 0.3025, 0.916], ["O", 0.13, 0.9977, 0.7037], ["Zn", 0.8444, 0.3448, 0.9456], ["O", 0.4847, 0.0064, 0.9642], ["Zn", 0.5034, 0.6639, 0.6161], ["Zn", 0.2615, 0.4425, 0.7579], ["N", 0.522, 0.4144, 0.7996], ["N", 0.1662, 0.3017, 0.8216], ["Zn", 0.9981, 0.1438, 0.7623], ["O", 0.8367, 0.6695, 0.967], ["Zn", 0.1612, 0.9625, 0.8372], ["Zn", 0.1326, 0.6313, 0.8581], ["Zn", 0.9054, 0.7291, 0.8431], ["O", 0.1179, 0.4545, 0.682], ["N", 0.0092, 0.8137, 0.8087], ["O", 0.9546, 0.8245, 0.9093], ["O", 0.6614, 0.3244, 0.9654], ["O", 0.7817, 0.5352, 0.857], ["Zn", 0.0407, 0.1671, 0.8478], ["Zn", 0.0906, 0.0455, 0.6665], ["O", 0.973, 0.6442, 0.6989], ["O", 0.4967, 0.4941, 0.5947], ["Zn", 0.772, 0.187, 0.8036], ["O", 0.997, 0.9916, 0.5938], ["Zn", 0.6534, 0.6722, 0.6773], ["O", 0.3518, 0.6751, 0.5923], ["Zn", 0.9667, 0.3053, 0.888], ["Zn", 0.1853, 0.5106, 0.9391], ["Zn", 0.4638, 0.961, 0.6937], ["O", 0.5728, 0.3275, 0.6405], ["Zn", 0.5068, 0.1818, 0.6095], ["O", 0.7485, 0.4213, 0.7441], ["Zn", 0.4368, 0.2914, 0.6716], ["Zn", 0.1391, 0.8325, 0.9002], ["N", 0.4986, 0.8424, 0.8611], ["O", 0.213, 0.2419, 0.7626], ["Zn", 0.3817, 0.7286, 0.8923], ["N", 0.2163, 0.8379, 0.7518], ["O", 0.6663, 0.8386, 0.5955], ["O", 0.3201, 0.55, 0.6409], ["O", 0.8779, 0.107, 0.8726]]}, "definitions": "The barrier for holes is the channel's valence edge less the insulator's, and that for electrons is the insulator's conduction edge less the channel's. By our own rule, the glass's valence edge passes over one filled level for every 20 anions, which in oxides usually puts it 0.2 to 0.7 eV under the highest, and with nitrogen can put it further. Its conduction edge passes over up to as many empty levels that are spread over fewer than ten atoms.", "run_times": ["r²SCAN and HSE06 on the channel's crystal (8 atoms): 8 s on 16 vCPUs (Intel Xeon).", "melt, quench and vibrations of the glass with PET-MAD, 6 runs (147 atoms): 2,649 to 4,424 s each on 4 vCPUs (AMD EPYC).", "r²SCAN relaxation of the glass in the DFT code, with no result: 371 s on 16 vCPUs (AMD EPYC).", "r²SCAN relaxation of the glass in the DFT code, 5 runs (147 atoms): 238 to 810 s each on 16 vCPUs (AMD EPYC, Intel Xeon).", "levels of the glass in the DFT code, once with HSE06 and twice with dielectric-dependent PBE0, 5 runs (147 atoms): 733 to 990 s each on 16 vCPUs (AMD EPYC).", "melt and quench of the insulator on the channel with PET-MAD, 10 runs (318 atoms): 708 to 2,526 s each on 16 vCPUs (AMD EPYC, Intel Xeon).", "r²SCAN relaxation of the stack in the DFT code, 10 runs (414 atoms): 269 to 983 s each on 16 vCPUs (AMD EPYC, Intel Xeon)."]}